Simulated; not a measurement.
{"formula": "Zr2TeSe3", "space_group": "Cc", "property": "one free layer's structure and bands, and the energy to peel it off the crystal", "method": {"name": "r²SCAN+rVV10, with HSE06 for the gap that is marked so", "program": "dft", "known_error": "In our tests its exfoliation energies lay within the wide scatter of measurements for three crystals and 35% under the one measurement for a fourth, the gaps of 11 monolayers were on average a fifth narrower than tunnelling spectra give on a substrate (which itself narrows them), and the ionisation energies of three dichalcogenides were within 0.15 eV of the usual values on a substrate, so that with the narrow gaps their affinities came out 0.4 to 0.6 eV too large, while wide-gap BN's ionisation energy was 1.5 eV too small. Those tests were all without HSE06."}, "notes": ["The layer is polar, so its ionisation energies and affinities are for its lower face and then its upper one, by the heights in its structure.", "The layer's other figures leave out spin–orbit coupling.", "The shortest contact between the crystal's layers is Te–Se.", "The layer was relaxed with about 14 Å of vacuum between its images, keeping its symmetry, and wasn't tested for distortions or unstable vibrations. Its cell is converged to about 0.3% by its stress, with any steps made between relaxations in fixed cells.", "The space group and the ground state are the bulk crystal's, as are the sizes of the errors in the later notes, though their warnings about the method hold for the layer too.", "The remaining notes are on the crystal's structure and ground state.", "The ground state's two gaps alone don't show whether spin–orbit coupling has inverted the bands.", "With spin–orbit coupling a gap in r²SCAN+rVV10 is usually too narrow, unless the bands are inverted, so it needn't be nearer the real one than the gap without."], "caution": "Some of these results are doubtful; see the notes after them.", "structure": {"free_layer": {"layer_group_in_its_standard_setting": "pb11", "cell": {"a": 6.658, "b": 7.687, "gamma": 90.0}, "columns": ["element", "x", "y", "height_Å"], "atoms": [["Zr", 0.4977, 0.3712, -0.176], ["Zr", 0.9977, 0.6288, -0.176], ["Zr", 0.0024, 0.1217, -0.161], ["Zr", 0.5024, 0.8783, -0.161], ["Te", 0.3337, 0.6271, 1.696], ["Te", 0.8337, 0.3729, 1.696], ["Se", 0.1709, 0.8726, -1.696], ["Se", 0.6709, 0.1274, -1.696], ["Se", 0.1631, 0.377, -1.67], ["Se", 0.6631, 0.623, -1.67], ["Se", 0.3335, 0.1233, 1.388], ["Se", 0.8335, 0.8767, 1.388]], "relaxed_in": "r²SCAN+rVV10"}, "bulk_crystal": {"cell": {"a": 13.845, "b": 7.687, "c": 6.658, "beta": 108.36}, "sites": [["Zr", "4a", 0, 0.1217, 0], ["Zr", "4a", 0.0037, 0.3712, 0.4974], ["Te", "4a", 0.3609, 0.126, 0.2396], ["Se", "4a", 0.1169, 0.3764, 0.2369], ["Se", "4a", 0.1176, 0.1267, 0.7458], ["Se", "4a", 0.3824, 0.3759, 0.7543]], "relaxed_in": "r²SCAN+rVV10", "starting_structure": "a calculated one from the Open Quantum Materials Database"}}, "values": {"exfoliation_energy_meV_per_Å2": 16.1, "exfoliation_energy_meV_per_atom": 69, "exfoliation_energy_from_a_better_stacking_meV_per_Å2": 18.5, "layer_band_gap_eV": 0.49, "layer_gap_is_direct": true, "layer_valence_top_at": "Γ", "layer_conduction_bottom_at": "Γ", "layer_band_gap_hse06_eV": 0.79, "layer_band_gap_with_spin_orbit_eV": 0.31, "layer_ionisation_energy_eV": [5.52, 5.53], "layer_electron_affinity_eV": [5.04, 5.05], "layer_step_in_vacuum_level_eV": 0.01, "layer_magnetic_order": "none", "layer_thickness_between_outermost_nuclei_Å": 3.39, "layer_strain_when_freed_percent": 0.0, "layer_spacing_in_the_crystal_Å": 6.57, "shortest_contact_between_layers_Å": 3.88}, "ground_state": {"method": "r²SCAN+rVV10", "program": "dft", "energy_above_hull_meV_per_atom": 17, "magnetic_order": "none"}, "notes_on_the_results": {"notes": ["By an estimate from runs of rigid layers, the crystal would gain 2.4 meV/Å² by sliding its layers to another stacking.", "Where the edges lie is less sure than the gap, since other valleys may come close.", "In HSE06, by the DFT code, at the same positions and without spin–orbit coupling or a dipole correction, the layer's gap is 0.79 eV, direct or nearly so. The crystal's gap in HSE06 is 0.53 eV.", "In the DFT code's r²SCAN+rVV10, with no dipole correction, the layer's gap is 0.31 eV with spin–orbit coupling and 0.49 eV without. The gaps alone don't show whether it has inverted the bands.", "The remaining notes are on the crystal's structure and ground state.", "Another structure of this formula, one from Alexandria in space group C2/m, lies 10 meV per atom below the crystal.", "In r²SCAN+rVV10, a gap as narrow as this crystal's is often half the real one, or less."]}, "run_times": {"this_property": ["r²SCAN+rVV10 single point, 9 runs (12 atoms, 120 k-points): 11 to 20 s each on 16 vCPUs (AMD EPYC), summing to 2.3 min.", "r²SCAN+rVV10 single point, 3 runs (12 atoms): from 20 s (18 k-points) to 24 s (20 k-points, cell with vacuum) on 4 vCPUs (AMD EPYC), summing to 66 s.", "r²SCAN+rVV10 relaxation in a fixed cell, 3 runs (12 atoms, 20 k-points, cell with vacuum, 5 steps): 15 to 17 s each on 16 vCPUs (AMD EPYC), summing to 48 s.", "r²SCAN+rVV10 single point with band energies, 4 runs (12 atoms, 20 k-points, cell with vacuum): from 13 s (bands at 22 k-points) to 39 s (bands at 81 k-points) on 16 vCPUs (AMD EPYC), summing to 1.8 min.", "HSE06 single point with band energies (12 atoms, 12 k-points, bands at 2 k-points, cell with vacuum): 23 s on 32 vCPUs (AMD EPYC).", "HSE06 single point with band energies, 2 runs (12 atoms, 48 k-points): 42 s (bands at 2 k-points) and 48 s (bands at 5 k-points) on 16 vCPUs (AMD EPYC).", "r²SCAN+rVV10+SOC single point with band energies, 2 runs (12 atoms, 18 k-points): 40 s (bands at 12 k-points) and 47 s (with a search for the band edges over many further k-points) on 16 vCPUs (AMD EPYC).", "Together these used 2.4 vCPU-hours."]}}